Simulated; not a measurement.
{"formula": "Sr2CaSi6", "space_group": "P6/mmm", "property": "relaxed structure and formation energy", "method": {"name": "r²SCAN", "program": "dft", "known_error": "On alloys and other crystals with few anions or none in our tests, it missed measured formation enthalpies by 0.05 eV per atom and volumes by 1.5% on average. Its competing phases and elements may have used any of our builds. Put on one zero, their energies agreed within 0.13 meV per atom in nine of ten, but about one magnetic run in fifty ended in another state."}, "notes": ["A learned potential took the relaxation's first steps, and DFT finished it. No distortion of lower symmetry was looked for, except any that an order of spins or orbitals brings, so the crystal may be unstable against one.", "The hull is built from a list of measured and predicted phases of these elements, in the same method. Most of those were relaxed by a learned potential and then loosely by DFT, which in a few left the potential's cell as it was.", "The states at the Fermi level are averaged over about 0.1 eV.", "The formation energy is relative to fcc Sr (ferromagnetic in r²SCAN, unlike the real metal; the moments lower that metal by about 8 meV per Sr atom), fcc Ca and diamond Si.", "Our list of phases has no other structure of this formula, so none was compared."], "caution": "Some of these results are doubtful; see the notes after them.", "values": {"formation_energy_eV_per_atom": -0.342, "energy_above_hull_meV_per_atom": 84, "cohesive_energy_eV_per_atom": 4.08, "band_gap_eV": 0.0, "states_at_fermi_level_per_eV_per_atom": 0.55, "unenhanced_sommerfeld_coefficient_mJ_per_K2_per_mol_of_atoms": 1.29, "density_g_per_cm3": 3.23, "volume_Å3_per_atom": 21.93, "magnetic_order": "none", "dimensions_of_bonding": 3, "is_polar": false, "nearest_neighbours_Å": {"Si–Si": 2.35, "Ca–Si": 3.27, "Sr–Si": 3.28}, "neighbours": {"Sr": "12 Si at 3.28 Å", "Ca": "12 Si at 3.27 Å", "Si": "3 Si (2 at 2.35 and 1 at 2.38 Å), 2 Ca at 3.27 Å and 4 Sr at 3.28 Å"}, "lowest_mixture_of_other_formulas": [{"formula": "SrSi2", "space_group": "P4_132", "share_of_atoms": 0.667, "formation_energy_eV_per_atom": -0.424, "structure_is_from": "the Materials Project"}, {"formula": "CaSi2", "space_group": "R-3m", "share_of_atoms": 0.333, "formation_energy_eV_per_atom": -0.431, "structure_is_from": "the Materials Project"}], "energy_above_that_mixture_meV_per_atom": 84}, "structure": {"cell": {"a": 7.068, "c": 4.562}, "sites": [["Sr", "2c", "1/3", "2/3", 0], ["Ca", "1a", 0, 0, 0], ["Si", "6k", 0.3318, 0, 0.5]], "relaxed_in": "r²SCAN", "before_relaxation": {"source": "a calculated one from the Alexandria database", "space_group": "P6/mmm", "cell": {"a": 7.109, "c": 4.569}, "sites": [["Sr", "2c", "1/3", "2/3", 0], ["Ca", "1a", 0, 0, 0], ["Si", "6k", 0.3317, 0, 0.5]]}}, "notes_on_the_results": {"notes": ["In a separate calculation of its elastic constants at 0 K, a strain lowered the structure's energy, so it came out mechanically unstable. These values are for it undistorted.", "No moments survive from a start with parallel spins."]}, "run_times": {"relaxation_and_ground_state": ["The learned potential PET-MAD, first guess at the structure, which DFT may not use (9 atoms): 16 s on 4 vCPUs (AMD EPYC).", "r²SCAN single point, 4 runs (9 atoms): from 6 s (200 k-points, light settings) to 10 s (200 k-points, spin-polarised, light settings) on 4 vCPUs (AMD EPYC), summing to 35 s.", "r²SCAN relaxation (9 atoms, 243 k-points, 6 steps): 17 s on 4 vCPUs (AMD EPYC).", "r²SCAN single point with band energies (9 atoms, 324 k-points, bands at 130 k-points): 7 s on 16 vCPUs (AMD EPYC).", "Together these used 6.4 vCPU-minutes."]}}